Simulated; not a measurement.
{"formula": "BaYbI4", "space_group": "P2/m", "property": "band gap", "method": {"name": "HSE06, without phonons or spin–orbit coupling, but for the values that name the coupling", "program": "dft", "known_error": "In our tests on two compounds of divalent ytterbium, HSE06's gap without spin–orbit coupling was 0.3 and 0.85 eV narrower than the measured one."}, "notes": ["The change that spin–orbit coupling makes to the gap is from HSE06 made self-consistent with it.", "HSE06 puts ytterbium's filled 4f levels too high, so a gap that starts from them is too narrow, and far too narrow with the coupling.", "The remaining notes are on the crystal's structure and ground state.", "r²SCAN binds trivalent Yb too weakly, by about 0.6 eV for each Yb atom beyond its usual error, and divalent YbCl₂ by 0.4, in our tests against measurement.", "r²SCAN puts ytterbium's filled 4f states too high, so the real gap may be much wider than r²SCAN's.", "The ground state's two gaps alone don't show whether spin–orbit coupling has inverted the bands."], "caution": "The crystal's structure or ground state is in some doubt; see the notes after the results.", "structure": {"cell": {"a": 7.416, "b": 4.707, "c": 8.358, "beta": 110.85}, "sites": [["Ba", "1a", 0, 0, 0], ["Yb", "1f", 0, 0.5, 0.5], ["I", "2m", 0.2522, 0, 0.7238], ["I", "2n", 0.2614, 0.5, 0.2809]], "relaxed_in": "r²SCAN+rVV10", "starting_structure": "a calculated one from the Alexandria database"}, "values": {"band_gap_eV": 2.79, "gap_type": "direct", "valence_top_at": "Γ", "conduction_bottom_at": "Γ", "least_direct_gap_eV": 2.79, "band_gap_with_spin_orbit_eV": 2.18, "least_direct_gap_with_spin_orbit_eV": 2.18}, "ground_state": {"method": "r²SCAN+rVV10", "program": "dft", "energy_above_hull_meV_per_atom": 74, "band_gap_eV": 0.63, "band_gap_with_spin_orbit_eV": 0.16, "magnetic_order": "none"}, "notes_on_the_results": {"notes": ["The remaining notes are on the crystal's structure and ground state.", "Another structure of this formula, one built by analogy in space group C2/c, lies 8 meV per atom below the crystal."]}, "run_times": {"this_property": ["HSE06 single point with band energies, 3 runs (6 atoms): from 25 s (16 k-points, bands at 1 k-point) to 3.1 min (54 k-points, bands at 7 k-points) on 16 vCPUs, summing to 5.0 min.", "HSE06+SOC single point (6 atoms, 45 k-points): 5.1 min on 16 vCPUs (Intel Xeon).", "Together these used 2.7 vCPU-hours."]}}